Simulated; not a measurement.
{"formula": "Cu2GaAlSe2S2", "space_group": "C2", "property": "piezoelectric response", "method": {"name": "r²SCAN, from the Berry phases and stresses of strained cells, the Born charges and the vibrations at Γ, at 0 K", "program": "dft", "known_error": "In our tests of r²SCAN on three crystals like wurtzite, d₃₃ was 2 to 20% from the measured one, and a soft crystal's coefficients, or those whose electrons' and atoms' parts largely cancel, can be much further off."}, "notes": ["The coefficients are the independent ones of one domain, in Voigt's notation, with x along a and y in the plane of a and b. e is for a held strain, and d for a free crystal.", "The remaining notes are on the crystal's structure and ground state.", "r²SCAN puts Cu's and Ag's filled d levels too high, so such a compound's gap is typically 0.6 to 1.1 eV too narrow, and can close."], "caution": "Some of these results are doubtful; see the notes after them.", "values": {"largest_longitudinal_e_C_per_m2": 0.07, "largest_longitudinal_d_pC_per_N": 0.8, "largest_shear_d_pC_per_N": 1.6, "size_of_hydrostatic_d_pC_per_N": 0.1, "largest_longitudinal_g_mV_m_per_N": 9.9, "largest_thickness_coupling_k2_percent": 0.0, "largest_shear_thickness_coupling_k2_percent": 0.1, "largest_clamped_film_e31f_C_per_m2": 0.08, "largest_harvesting_figure_GPa": 0.1, "e_C_per_m2": {"e14": 0.03, "e16": 0.05, "e21": 0.07, "e22": -0.01, "e23": -0.05, "e25": 0.02, "e34": -0.06, "e36": 0.04}, "d_pC_per_N": {"d14": 0.6, "d16": 1.0, "d21": 0.8, "d22": -0.3, "d23": -0.5, "d25": 0.9, "d34": -1.2, "d36": 0.9}, "elastic_constants_GPa": {"C11": 134, "C12": 65.1, "C13": 36.2, "C22": 109, "C23": 64.0, "C33": 133, "C44": 47.1, "C55": 21.6, "C66": 47.8, "C15": 0.6, "C25": -0.3, "C35": -0.1, "C46": -0.9}}, "structure": {"cell": {"a": 7.705, "b": 10.788, "c": 5.462, "beta": 135.1}, "sites": [["Cu", "2a", 0, 0, 0], ["Cu", "2b", 0, 0.2795, 0.5], ["Ga", "2a", 0, 0.5131, 0], ["Al", "2b", 0, 0.7711, 0.5], ["Se", "4c", 0.2442, 0.1417, 0.9971], ["S", "4c", 0.249, 0.8897, 0.5072]], "relaxed_in": "r²SCAN", "starting_structure": "a calculated one from the Materials Project"}, "ground_state": {"method": "r²SCAN", "program": "dft", "energy_above_hull_meV_per_atom": 30, "magnetic_order": "none"}, "notes_on_the_results": {"notes": ["The longitudinal e is largest in size along (x, y, z) = (0.80, 0.57, 0.20), at +0.07 C/m². Of that, −0.62 comes from the electrons with the atoms held, and +0.69 from the atoms' shifts.", "A plate's most nearly longitudinal thickness vibration has a coupling k² of under 0.1%, however the plate is cut. A shear thickness vibration's k² is up to 0.1%, with the normal along (x, y, z) = (−0.28, 0.00, 0.96). Its motion is along (x, y, z) = (0.00, 1.00, 0.00), with an e of 0.07 C/m² in size and a stiffness at zero field of 47.6 GPa. The static permittivity along that normal is 9.3.", "In a film that its substrate holds in the plane, the transverse coefficient e₃₁,f, which is the charge on its faces for a stretch in the plane, is up to 0.08 C/m² in size, with the film's normal along b. With that normal, e₃₁,f is +0.08 C/m² for a stretch along (x, y, z) = (0.99, 0.00, 0.16), against −0.05 for one across that. Of the +0.08, −0.59 comes from the electrons with the atoms held, and +0.67 from the atoms' shifts. The harvesting figure e₃₁,f²/ε is up to 0.1 GPa, with the normal along b, where the film's relative permittivity is 9.9.", "In size, the largest longitudinal d is 0.8 pC/N, along (x, y, z) = (−0.23, 0.62, 0.75). The largest voltage coefficient g of a plate with electrodes on its faces, which is d over the free crystal's permittivity, both along its normal, is 9.9 mV m/N, along (x, y, z) = (−0.23, 0.61, 0.75). The largest shear coefficient of any cut is 1.6 pC/N in size, with the field along b, and the shear in the plane normal to the field. The hydrostatic coefficient, which is the polarisation that an equal pressure on all sides gives, is 0.1 pC/N in size. For a field along the polar axis, in whichever sense gives the larger result, the least of the three principal strain coefficients is −0.6 pC/N. That is no further from zero than its error of 0.8 pC/N, so its sign isn't settled.", "No total e here reaches 0.1 C/m², and two programs' values can differ by 0.02 C/m², so e and the figures that follow from it are rough."]}, "run_times": {"this_property": ["r²SCAN DFPT Γ-point phonons, permittivity and Born charges with their ground state (8 atoms, 128 k-points, further k-points of its own for the field's response): 93 s on 16 vCPUs (AMD EPYC).", "r²SCAN single point with Berry-phase polarisation, 9 runs (8 atoms, 6×6×6 k-mesh): 47 to 81 s each on 4 vCPUs (AMD EPYC), summing to 9.0 min.", "Together these used 61 vCPU-minutes."]}}